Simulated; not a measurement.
{"formula": "ZnGeAs2", "space_group": "I-42d", "property": "point defect", "of": {"defect": "O on As's site"}, "method": {"name": "r²SCAN supercell at one k-point, searched from several starting structures in PBEsol, corrected for its size, and set against HSE06's band edges", "program": "VASP 6.6.1, with our DFT code for the band edges and the permittivity, and pydefect 0.10.1 for the correction", "known_error": "Twenty donors' levels were 0.15 eV from measured ones on average, but the seven deeper than 0.1 eV were 0.4 off and the worst 1.4; formation energies were 0.5 eV off for Schottky and Frenkel pairs, nearly all in halides, and a like calculation of neutral oxygen vacancies was 0.8 eV off."}, "notes": ["Charges from +1 to −1 were calculated, in a supercell of 48 atoms whose images lie 10.6 Å apart. There, at one k-point, VASP relaxed nine defect structures with PBEsol, and then, with r²SCAN, the best at each charge that the defect held. A relaxation stops, often at its first step in the second functional, once it is predicted to gain under 4 meV more in the first or 8 meV in the second, and that gain is counted. One that runs out of steps may have up to 50 meV left. The size correction (after Kumagai and Oba) uses a static permittivity of 15.0 to 15.5 by axis.", "O₂ is taken as no richer than at 1000 K and 1 bar, and all else is at 0 K.", "Only the nearest neighbours are listed, so longer bonds may be left out."], "caution": "Some of these results are doubtful; see the notes after them.", "values": {"host_band_gap_eV": 1.03, "stable_charges": [0, -1], "transition_levels": [{"charges": "0/-1", "above_valence_band_eV": 0.45, "below_conduction_band_eV": 0.58}], "formation_energy_with_fermi_level_at_valence_band_top_eV": {"0": 1.89, "-1": 2.34}, "formation_energy_with_fermi_level_in_mid_gap_eV": 1.82, "growth_for_these_energies": {"favours_the_defect": "most", "chemical_potentials_from_elements_at_0_K_eV": {"O": -2.73, "As": -0.12}, "in_equilibrium_with": ["elemental Ge", "solid Zn₂GeO₄ from Alexandria"]}, "unpaired_electrons": {"0": 1, "-1": 0}, "capture_of_a_carrier": {"charge_before": 0, "captures": "electron", "zero_phonon_line_eV": 0.58, "relaxation_energy_eV": 0.38, "mean_phonon_energy_meV": 23, "huang_rhys_factor": 16.7, "classical_barrier_to_nonradiative_capture_eV": 0.03, "emission_peak_if_radiative_eV": null, "emission_width_at_300_K_eV": null}}, "structure": {"cell": {"a": 5.672, "c": 11.203}, "sites": [["Zn", "4a", 0, 0, 0], ["Ge", "4b", 0, 0, 0.5], ["As", "8d", 0.2509, 0.25, 0.125]], "relaxed_in": "r²SCAN", "starting_structure": "a measured one from the Crystallography Open Database"}, "ground_state": {"method": "r²SCAN", "program": "our DFT code", "energy_above_hull_meV_per_atom": 0, "magnetic_order": "none"}, "notes_on_the_results": {"notes": ["Aligned by the mean electrostatic potential, HSE06's valence-band top lies 0.18 eV below r²SCAN's, and its conduction-band bottom 0.24 eV above r²SCAN's, whose gap is 0.61 eV with the supercell's settings. Unless it is said below, a deep level stays put while those edges move, so its depth changes by that edge's shift.", "No positive state was found to be stable in the gap (though the crossing (+1/0) lies only 0.02 eV inside the valence band).", "At a charge of 0, with one unpaired electron and 39% of the atoms' spin on one Ge, it has 1 Ge at 1.86 Å and 2 Zn at 2.06 Å, where As had 2 Ge at 2.44 Å and 2 Zn at 2.45 Å, and lies 0.6 Å off the site. At a charge of −1, it has 1 Ge at 1.85 Å and 2 Zn at 2.04 Å, where As had 2 Ge at 2.44 Å and 2 Zn at 2.45 Å, and lies 0.8 Å off the site.", "At a charge of +1 it or the atoms near it can rearrange, but the best such structure that was found misses being stable by 0.02 eV where it comes nearest: it has 2 Ge at 2.05 to 2.08 Å and 2 Zn at 2.31 Å, where As had 2 Ge at 2.44 Å and 2 Zn at 2.45 Å.", "At a charge of 0 the defect can capture an electron from the conduction-band bottom, which frees 0.58 eV. The atoms then move, by 3.3 amu^½ Å in mass-weighted distance, and give 0.38 eV to phonons, so the emission peaks at 0.21 eV. Of that relaxation, 0.03 eV is the correction for the cell's size, mostly for the ions' polarisation beyond it. The motion and its forces are only those within the cell. By the forces that set off that motion, the phonons' mean energy is 23 meV, and so the Huang–Rhys factor is 17. That makes the band 0.22 eV wide at half its height in the cold, and 0.34 eV at 300 K. The two states' parabolas cross 0.03 eV up, which is the classical barrier to capture without light. Any error in HSE06's gap passes into these energies. Stiff modes rule the phonons' mean energy, so the Huang–Rhys factor is a lower bound. By these energies so much of what the capture frees goes to phonons that it would hardly give light, so its peak and width are only for information. In our tests in GaN, this method's emission peaks were 0.15 to 0.9 eV too low.", "These numbers aren't settled, and are only for information. With the Fermi level at the valence-band top, the formation energy came out at 1.91 eV at a charge of +1.", "The remaining notes are on the crystal's structure and ground state.", "Only estimates put some other structures of this formula higher, so one may still be lower. They rest partly on a stored DFT result in our DFT code's r²SCAN+rVV10, shifted by a fit to the scale of our DFT code's r²SCAN, and partly on a structure that a learned potential relaxed, and DFT didn't.", "At its size, the gap in r²SCAN is typically 20 to 40% too narrow, by our tests, and can be under half the real one."]}, "run_times": {"this_property": ["Our DFT code, r²SCAN single point (8 atoms, 75 k-points): 9 s on 4 vCPUs (AMD EPYC).", "Our DFT code, HSE06 single point with band energies (8 atoms, 75 k-points, bands at 2 k-points): 41 s on 16 vCPUs (AMD EPYC).", "Our DFT code, r²SCAN single point with band energies (8 atoms, 5×5×5 k-mesh, bands at 4 k-points): 22 s on 4 vCPUs (AMD EPYC).", "Our DFT code, r²SCAN DFPT Γ-point phonons, permittivity and Born charges with their ground state (8 atoms, 200 k-points, 4,320-point k-mesh for the field's response in a reduced basis): 29 min on 32 vCPUs (Intel Xeon).", "pydefect, finite-size charge corrections, 10 runs: 2 s each on 4 vCPUs (AMD EPYC), summing to 20 s.", "Its runs, timed or not, include those on the perfect crystal, and any on an element, but not those behind its hull of competing phases."]}}